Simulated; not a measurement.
{"formula": "KAl(BH4)4", "space_group": "Fddd", "property": "large polarons", "method": {"name": "r²SCAN, by Fröhlich's model and Feynman's solution of it, from the band masses, the Born charges and the vibrations at Γ", "program": "dft", "known_error": "In our tests on six simple semiconductors and halides, the electrons' coupling lay within 20% of the value that follows from measurements in five (listed by Devreese, arXiv:cond-mat/0004497) and was half of it in CuCl (whose measured phonon we took from memory), and holes, edges of d or f bands and compounds of Pb, Bi or Po weren't tested."}, "notes": ["Masses are in electron masses, at the polar phonons' energy from each band edge, and α is the Fröhlich coupling. The model leaves out short-range forces, which can trap a carrier whatever its α.", "Here k is in the reciprocal vectors of the cell that is given.", "The remaining notes are on the crystal's structure and ground state.", "The gap in r²SCAN is typically 20 to 30% too narrow, by our tests."], "caution": "Some of these results are doubtful; see the notes after them.", "structure": {"origin_choice": 2, "cell": {"a": 9.733, "b": 12.135, "c": 14.653}, "sites": [["K", "8a", 0.125, 0.125, 0.125], ["Al", "8b", 0.125, 0.125, 0.625], ["B", "32h", 0.0233, 0.3074, 0.9774], ["H", "32h", 0.0149, 0.0469, 0.8049], ["H", "32h", 0.013, 0.3437, 0.7914], ["H", "32h", 0.0535, 0.0003, 0.6787], ["H", "32h", 0.1116, 0.279, 0.2909]], "relaxed_in": "r²SCAN", "starting_structure": "a calculated one from the Materials Project"}, "values": {"electron_frohlich_coupling": 5.99, "electron_polaron_binding_meV": null, "electron_polaron_mass_m_e": null, "hole_frohlich_coupling": null, "hole_polaron_binding_meV": null, "hole_polaron_mass_m_e": null, "mean_longitudinal_polar_phonon_meV": 27}, "ground_state": {"method": "r²SCAN", "program": "dft", "energy_above_hull_meV_per_atom": 0, "magnetic_order": "none"}, "notes_on_the_results": {"notes": ["ε∞ is 2.35 and ε₀ is too large to be sure of, and 1/ε∞ − 1/ε₀, as a mean over directions, is 0.211. The longitudinal polar modes that screen most lie between 10 and 67 meV. One mean stands for them only roughly.", "Electrons, at a point near k = (0, 0.76, 0): the conductivity mass is 1.2, and α uses ⟨√m⟩² = 1.3, over 2 bands. Summed over the polar modes, α is 5.99, and with a mean phonon of 27 meV the length √(ħ/2mω) is 10.5 Å. The polaron is bound by 178 meV, and its mass is 13. With the band's anisotropy, the coupling is taken to add to the polaron's mass as α = 6.62 would in a round band. The bands' mixing, which is left out, would make the polaron heavier. By direction and band, the masses run from about 0.72 to 3.7 or more, so one mass stands for them only roughly. The polaron's binding and mass count as no value, since so strongly coupled a carrier may well trap itself and hop, which a large polaron's model doesn't describe.", "Holes, at a point near k = (0, 0, 0.54): the conductivity mass is 2.5, and α uses ⟨√m⟩² = 2.8. Summed over the polar modes, α is 8.71, and with a mean phonon of 27 meV the length √(ħ/2mω) is 7.2 Å. The polaron is bound by 293 meV, and its mass is 300. With the band's anisotropy, the coupling is taken to add to the polaron's mass as α = 10.11 would in a round band. By direction and band, the masses run from about 1.4 to 4.6 or more, so one mass stands for them only roughly. The polaron's binding and mass are unsure, since so strongly coupled a carrier may well trap itself and hop, which a large polaron's model doesn't describe. None of these numbers for the holes counts as a value, since in r²SCAN another valley at a point near k = (0, 0.31, 0), or a flat stretch of the band, lies within 0.05 eV of their edge, and the model leaves that out.", "The lowest vibration at Γ, at 55 cm⁻¹, is too near zero to tell whether the crystal would distort."]}, "run_times": {"this_property": ["r²SCAN DFPT Γ-point phonons, permittivity and Born charges with their ground state (44 atoms, 3×3×3 k-mesh, further k-points of its own for the field's response): 38 s on 16 vCPUs (AMD EPYC).", "r²SCAN single point with band energies, 4 runs (44 atoms, 3×3×3 k-mesh): from 7 s (bands at 16 k-points) to 13 s (bands at 99 k-points) on 16 vCPUs (AMD EPYC), summing to 38 s.", "r²SCAN single point with band energies, 2 runs (44 atoms, 3×3×3 k-mesh, bands at 1 k-point): 10 to 12 s each on 4 vCPUs (AMD EPYC).", "Together these used 22 vCPU-minutes."]}}